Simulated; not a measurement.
{"compound": "Ga(C5H11N)Cl3", "formula": "C5H11Cl3GaN", "g_per_mol": 261.2, "ligands_with_charges_guessed_from_their_bond_lengths": {"C5H11N": "C1CCNCC1, bound by 1 N", "Cl": "[Cl-], bound by 1 Cl"}, "crystal": "The start is a measured structure (at 123 K, Alexey Y. Timoshkin et al., 2012, doi:10.1021/ic301507c; COD 4330865). As it's used here, it's in P-1 and is made of molecules, with 2 C5H11Cl3GaN in a primitive cell.", "method": "Plane-wave PAW DFT in VASP 6.6.1, at 520 eV, without spin–orbit coupling. rev-vdW-DF2 relaxed the crystal, with its cell and in its starting symmetry unless a mode at Γ proved clearly unstable, and the free molecule. r²SCAN-D4, r²SCAN+rVV10 and, in all but the dearest crystals, PBE0-D4 are single points on those structures. The compound is taken to stay this crystal and to evaporate whole: melting, other crystal forms, the loss of a ligand and decomposition weren't calculated, so a value doesn't show that it can be sublimed. Each molecule is in a cube that keeps it over 9 Å from its images, with a dipole correction. The crystal's k-mesh is 3×2×2 for its energies, in a primitive cell of 6.6×8.4×9.3 Å. PBE0's exact exchange is cut off at 7 Å in both phases. No larger or smaller molecule was tried in the vapour. Every method shares rev-vdW-DF2's harmonic vibrations. The crystal has no thermal expansion or disorder, which overstates the entropy of sublimation and the pressure. The gas is ideal, with one conformer and any mirror image. Above its melting point the real pressure is the liquid's, which is lower. The vibrations come from finite differences, of 0.015 Å in the gas and 0.015 Å in the crystal, in a cell of 126 atoms at one k-point, with Phonopy and no dipole–dipole correction. Imaginary modes count as real, and none as under 8 cm⁻¹. By our own approximation, each group that can turn has a weak further spring, so that its entropy tends to a free rotor's and doesn't grow without limit.", "known_errors": ["In a check against measurements, rev-vdW-DF2 met our marks for enthalpies and temperatures, but missed our mark for changes between like compounds. They're mostly halides, carbonyls, cyclopentadienyls and β-diketonates, with no amide or alkoxide. Some vibrations, single points and gases' shapes were redone after its first scores.", "On 69 measured crystals the enthalpy's mean error was 13% in rev-vdW-DF2, 13% in r²SCAN-D4, 19% in r²SCAN+rVV10 and 11% in PBE0-D4, with biases of +8%, +3%, +17% and +3%. Part of that is the measurements', as two of one compound differ by 13% on average, in the 39 that have several. In rev-vdW-DF2 the change between 92 like pairs was off by 14 kJ/mol (81% of its mean size), with the right sign in 40 of the 53 changes of 10 kJ/mol or more.", "On 29, the kelvins at which a measured pressure is reached were off by 8%, 12%, 8% and 12%, in that order of methods, and the pressures by a mean 1.0, 1.6, 1.0 and 1.7 powers of ten. For the 16 metal-organics, hypothetical packings included, log10 of the calculated pressure over the measured one averaged +1.2, +1.9, +0.1 and +2.4, and 9 M(acac)3's entropies of sublimation were 12 to 20% too high, which r²SCAN+rVV10's high enthalpies offset.", "Hypothetical packings were off by 24% in 25 enthalpies and 15% in 6 temperatures, in rev-vdW-DF2. The worst temperature, ZrBr4's, was off by -44%.", "A second DFT program, our DFT code, repeated 44 early crystals' static energies on the same structures. It differed by a mean 1.5% in r²SCAN+rVV10, but was always lower in rev-vdW-DF2: by 4 to 7% for compounds with carbon, and by up to 18% for halides.", "In small crystals, 680 eV (six tested) or finer grids (five) moved the static energies by 0.6% at most. Another 3 Å on the least vacuum and the mesh's least repeat (eleven) moved them by up to 0.3%, or 2% in SbI3. A larger cell for the vibrations moved six crystals' entropies by up to 1.6%, and their lowest optical modes by up to 7%, but in 39 whose first cell had forces of over 0.04 eV/Å it moved the entropy by up to 6%, and in 17 of those a low mode by 10 to 58%. ", "For a random 30 early molecules of over 35 atoms, a longer search of the gas's shapes, from another seed, gained at most 0.6 kJ/mol (0.3% of the static energy). "], "spin": {"net_unpaired_electrons": "0", "about": "No other spin of the crystal's own molecule was calculated."}, "sublimation": [{"change": "Ga(C5H11N)Cl3, crystal → Ga(C5H11N)Cl3, gas", "static_energy_kJ_per_mol": {"rev-vdW-DF2": 116.0, "r²SCAN-D4": 107.9, "r²SCAN+rVV10": 116.6, "PBE0-D4": 113.6, "range": "8.7 kJ/mol, 8% of their mean size"}, "enthalpy_at_298_K_kJ_per_mol": {"rev-vdW-DF2": 111.6, "r²SCAN-D4": 103.6, "r²SCAN+rVV10": 112.3, "PBE0-D4": 109.2, "range": "8.7 kJ/mol, 8% of their mean size"}, "entropy_at_298_K_and_1_bar_J_per_mol_K": 197, "zero_point_change_kJ_per_mol": -1.7}], "vapour_pressure_over_the_crystal": {"°C": [25, 125, 175, 225], "log10_Pa": {"r²SCAN-D4": [-2.8, 1.7, 3.2], "r²SCAN+rVV10": [-4.4, 0.5, 2.1, 3.4], "PBE0-D4": [-3.8, 0.9, 2.5, 3.7]}, "K_at_which_it_is_133_Pa_(1_Torr)": {"rev-vdW-DF2": 445, "r²SCAN-D4": 412, "r²SCAN+rVV10": 447, "PBE0-D4": 435, "range": "35 K, 8% of their mean size"}}, "parts_of_the_first_static_energy_kJ_per_mol": {"parting_the_rigid_molecules_in_rev-vdW-DF2": 123.1, "their_relaxing_in_the_gas_in_rev-vdW-DF2": -7.2, "the_D4_term_of_r²SCAN-D4": 47.4, "the_D4_term_of_PBE0-D4": 85.3}, "in_rev-vdW-DF2": {"mean_bonds_Å": {"measured": {"Ga–Cl": 2.159, "Ga–N": 1.975}, "relaxed_crystal": {"Ga–Cl": 2.184, "Ga–N": 2.0}, "gas": {"Ga–Cl": 2.169, "Ga–N": 2.057}}, "crystal": {"density_g_per_cm3": 1.74, "short_contacts_between_molecules_Å": {"Cl···H": 2.33, "Cl···N": 3.35, "Cl···C": 3.64, "Ga···Cl": 4.3}, "lowest_optical_modes_at_Γ_cm-1": "31 35 37 39 54 54 58 60 75 77 82 85", "space_group": "P-1", "hall_symbol": "-P 1", "cell_Å_and_degrees": [6.575, 8.397, 9.304, 86.066, 81.115, 79.626], "fractional_sites": "Ga 0.8995 0.8771 0.7347; Cl 0.8150 0.7721 0.5464; Cl 0.7218 0.8065 0.9385; Cl 0.2370 0.8308 0.7304; N 0.8180 0.1179 0.7132; C 0.5962 0.4409 0.7959; C 0.8219 0.3808 0.8222; C 0.5472 0.3566 0.6678; C 0.8657 0.1967 0.8416; C 0.5956 0.1725 0.6876; H 0.5690 0.5730 0.7752; H 0.4888 0.4157 0.8952; H 0.9312 0.4201 0.7293; H 0.8543 0.4328 0.9202; H 0.6395 0.3941 0.5653; H 0.3812 0.3926 0.6542; H 0.7671 0.1552 0.9388; H 0.0303 0.1509 0.8533; H 0.5738 0.1126 0.5909; H 0.4959 0.1280 0.7828; H 0.9147 0.1542 0.6224"}, "gas": {"Ga(C5H11N)Cl3": {"search": "The learned potential OrbMol-v2 relaxed 16 shaken starts, with any groups turned, and no other isomer tried. DFT relaxed the shape that it has in the crystal's start, and the potential's lowest. They ended within 0.3 kJ/mol.", "ligand_atoms_at_bonding_distance": "Ga has 3 Cl and 1 N", "dipole_D": 7.7, "symmetry_within_0.3_Å": {"symmetry_number": 1}, "lowest_modes_cm-1": "33 59 76 112 114 132 143 191 210 237 310 338", "structure_Å": "Ga -0.570 -0.405 -0.618; Cl -1.378 1.157 -1.889; Cl -1.874 -1.110 0.963; Cl 0.566 -1.929 -1.662; N 0.898 0.596 0.417; C 2.286 1.645 2.786; C 2.812 0.431 2.015; C 1.475 2.554 1.859; C 1.679 -0.312 1.316; C 0.362 1.779 1.162; H 3.119 2.203 3.242; H 1.641 1.300 3.615; H 3.554 0.757 1.263; H 3.334 -0.269 2.687; H 2.140 3.003 1.097; H 1.028 3.392 2.418; H 0.958 -0.717 2.046; H 2.045 -1.148 0.704; H -0.190 2.401 0.442; H -0.363 1.382 1.891; H 1.533 0.942 -0.317"}}}, "run_times": ["r²SCAN single point on a molecule, to choose its spin, in VASP (21 atoms): 89 s on 16 vCPUs (AMD EPYC).", "rev-vdW-DF2 relaxation of a crystal and its cell in VASP (42 atoms): 514 s on 16 vCPUs (AMD EPYC).", "rev-vdW-DF2 force constants of a crystal by finite differences in VASP, 2 runs (126 atoms): 3,328 to 3,543 s each on 16 vCPUs (AMD EPYC, Intel Xeon).", "phonons and free energies from the force constants, in Phonopy (42 atoms): 3 s on 4 vCPUs (Intel Xeon).", "single points on a crystal, up to r²SCAN+rVV10, in VASP (42 atoms): 273 s on 16 vCPUs (AMD EPYC).", "single points on a crystal, up to PBE0, in VASP (42 atoms): 1,550 s on 16 vCPUs (AMD EPYC).", "rev-vdW-DF2 single point on a molecule in its crystal's shape, in VASP (21 atoms): 57 s on 16 vCPUs (AMD EPYC).", "a search of a molecule's shapes, with the learned potential OrbMol-v2 (21 atoms): 18 s on 8 vCPUs (AMD EPYC).", "rev-vdW-DF2 relaxation of a molecule in VASP, 2 runs (21 atoms): 165 to 270 s each on 16 vCPUs (AMD EPYC).", "rev-vdW-DF2 force constants of a molecule by finite differences in VASP, 2 runs (21 atoms): 1,132 to 1,799 s each on 16 vCPUs (Intel Xeon).", "single points on a molecule, up to r²SCAN+rVV10, in VASP (21 atoms): 268 s on 16 vCPUs (AMD EPYC).", "single points on a molecule, up to PBE0, in VASP (21 atoms): 110 s on 16 vCPUs (Intel Xeon)."]}